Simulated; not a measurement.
{"formula": "NbV2Ga2", "space_group": "C2/m", "property": "optical response and colour of a metal", "method": {"name": "r²SCAN", "program": "dft", "known_error": "In our tests on 21 metals, its reflectance near 633 nm missed the measured one by 4 percentage points in the median, but by 19 to 28 in copper, TiN and AuAl₂, and in an earlier test by 38 in VN."}, "notes": ["The spectrum is that of independent particles, without local fields or spin–orbit coupling. The free electrons' damping isn't calculated, but taken as 0.1 eV. The transitions between bands are smeared by 0.1 eV, and their lifetimes, which would smooth peaks and dips, are left out.", "A reflectance is a flat surface's at normal incidence, and the colour is that of its mirror reflection in daylight. They and ε are means over polarisations. The film is free-standing and has that mean ε, and the sunlight is AM1.5G. The sphere is far smaller than the wavelength, and a value for a range is a mean over photon energy.", "The lowest plasmon is taken as the first energy at which ε₁ rises through zero with an ε₂ under 2, or under 5 if that zero is sharp. The strongest peak of energy loss can lie far higher. Over 8 eV ε₁ often grazes zero, so the plasmon can be many eV wide, and another zero could have counted. Its energy hasn't been tested against measurement."], "values": {"unscreened_plasma_energy_of_free_electrons_eV": 3.42, "least_unscreened_plasma_energy_over_polarisations_eV": 2.66, "polarisation_of_plasmon_and_onset": "in the direction in which the crystal conducts best", "lowest_plasmon_eV": 18.82, "interband_onset_eV": null, "reflectance_percent": {"450 nm": 54, "550 nm": 54, "633 nm": 54, "650 nm": 54}, "permittivity_at_633_nm": {"ε1": 3.8, "ε2": 23}, "interband_ε2": {"0.5 eV": 52, "0.75 eV": 47, "1 eV": 40, "1.25 eV": 36, "1.5 eV": 32, "2 eV": 22, "3 eV": 19, "5 eV": 10}, "colour_CIELAB": {"L*": 78, "a*": 0, "b*": -1, "C*": 1}, "sunlight_absorbed_by_an_opaque_piece_percent": 42, "daylight_through_a_10_nm_film_percent": 19, "width_of_hyperbolic_range_eV": 0.0, "absorption_of_a_small_sphere_in_water_um2_per_um3": {"400 to 700 nm": 11, "700 to 1350 nm": 4.1}, "mean_interband_ε2_from_800_to_2500_nm": 41}, "structure": {"cell": {"a": 9.005, "b": 3.407, "c": 6.578, "beta": 132.53}, "sites": [["Nb", "2a", 0, 0, 0], ["V", "4i", 0.4001, 0, 0.6159], ["Ga", "4i", 0.1846, 0, 0.7708]], "relaxed_in": "r²SCAN", "starting_structure": "a calculated one from the Alexandria database"}, "ground_state": {"method": "r²SCAN", "program": "dft", "energy_above_hull_meV_per_atom": 100, "magnetic_order": "none"}, "notes_on_the_results": {"notes": ["The free electrons' plasma energy is 3.42 eV (3.8 nearly perpendicular to the ab plane, 3.7 along b and 2.7 at 6° from a). The plasmon is given for light polarised in the direction in which the crystal conducts best. That polarisation's ε₁ first rises through zero at 0.60 eV, but with an ε₂ of 59 that is too damped to count as a plasmon. The lowest zero that is sharp, or has little loss, is the plasmon at 18.82 eV.", "For light polarised in the direction in which the crystal conducts best, the ε₂ of the transitions between bands is already over 1 at 0.3 eV, the lowest energy that is looked at, so no onset is given. A clear window, in which it stays under 1 just above the plasmon, is looked for only where the plasmon lies under 5 eV.", "At 633 nm, by axis, ε is −3.0 + 25i nearly perpendicular to the ab plane, 7.1 + 19i at 6° from a and 7.4 + 24i along b. Depending on the polarisation, the reflectance runs from 48 to 60%, a contrast of 11 points by the unrounded values.", "The absorption of a small sphere of it in water has no strong, clear peak between 0.5 and 5 eV, but rises to 50 μm² per μm³ by 5 eV. The sphere's plasmon needs ε₁ near −3.5 and a small ε₂.", "From 2.50 eV to 3.92 eV, ε₁ is negative for one polarisation and positive for another, and that is the widest of several such stretches. But to count as hyperbolic it has to be larger in size than ε₂ in both, and no such range is 0.05 eV wide. Within that stretch it comes nearest at 3.05 eV, where ε is −4.5 + 20i nearly perpendicular to the ab plane and 4.2 + 20i at 4° from a."]}, "run_times": {"this_property": ["r²SCAN single point with independent-particle optics (5 atoms, 900 k-points, 450-point k-mesh for the optics, 72 bands, k·p interpolation between the k-points): 2.1 min on 4 vCPUs (Intel Xeon)."]}}